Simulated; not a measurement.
{"formula": "Hf(HPO3)2", "space_group": "P-3", "property": "effective masses", "method": {"name": "r²SCAN+rVV10 without spin–orbit coupling or phonons, as the bare bands' conductivity masses, averaged over each edge's carriers at 300 K", "program": "The DFT code and BoltzTraP2 26.3.1", "known_error": "We have no test on bands as narrow as its holes', whose masses depend strongly on the functional, and whose real carriers often hop as small polarons, while in our tests the electrons' masses of 12 semiconductors were 8% off HSE06's."}, "notes": ["A carrier's mass is the harmonic mean over directions.", "The distance to the next band is the least at one k-point, among the states within 0.1 eV of the edge.", "Coordinates of k are in the reciprocal axes of the conventional cell.", "The remaining notes are on the crystal's structure and ground state.", "The gap in r²SCAN+rVV10 is typically 20 to 30% too narrow, by our tests."], "values": {"electron_mass_mₑ": 0.99, "electron_masses_by_direction_mₑ": {"in the ab plane": 0.76, "along c": 2.6}, "electron_density_of_states_mass_mₑ": 1.1, "effective_density_of_conduction_states_at_300_K_per_cm3": 2.8e+19, "conduction_bottom_at": "Γ", "distance_to_the_next_conduction_band_eV": 0.34, "hole_mass_mₑ": 3.2, "hole_masses_by_direction_mₑ": {"in the ab plane": 2.5, "along c": 8.6}, "hole_density_of_states_mass_mₑ": 4.8, "effective_density_of_valence_states_at_300_K_per_cm3": 2.7e+20, "valence_top_at": "near k = (0, 0, 0.25)", "distance_to_the_next_valence_band_eV": 0.14}, "structure": {"cell": {"a": 5.382, "c": 5.347}, "sites": [["Hf", "1a", 0, 0, 0], ["H", "2d", "1/3", "2/3", 0.4361], ["P", "2d", "1/3", "2/3", 0.6966], ["O", "6g", 0.1363, 0.3582, 0.78]], "relaxed_in": "r²SCAN+rVV10", "starting_structure": "a calculated one from the Open Quantum Materials Database"}, "ground_state": {"method": "r²SCAN+rVV10", "program": "dft", "energy_above_hull_meV_per_atom": 0, "magnetic_order": "none"}, "run_times": {"this_property": ["r²SCAN+rVV10 single point with band energies, 4 runs (11 atoms, 81 k-points): from 4 s (bands at 90 k-points) to 11 s (bands at 320 k-points) on 16 vCPUs (Intel Xeon), summing to 30 s.", "r²SCAN+rVV10 single point with band energies, 2 runs (11 atoms, 81 k-points): 7 s (bands at 1 k-point) and 12 s (bands at 69 k-points) on 4 vCPUs (Intel Xeon).", "BoltzTraP2, band interpolation and Boltzmann transport (11 atoms, 5 bands, 384 irreducible k-points): 12 s on 4 vCPUs (AMD EPYC).", "Together these used 10 vCPU-minutes."]}}